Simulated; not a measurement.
{"formula": "ZrOS", "space_group": "P2_13", "property": "point defect", "of": {"defect": "S on O's site"}, "method": {"name": "HSE06 supercell at one k-point, with the atoms held where r²SCAN left them after a search in PBEsol, and corrected for its size", "program": "VASP 6.6.1, with our DFT code for the band gap and the permittivities, and pydefect 0.10.1 for the correction", "known_error": "This sort of defect wasn't checked systematically, but donors' levels deeper than 0.1 eV were 0.3 eV from measured ones on average, and anion vacancies' 0.5 eV."}, "notes": ["VASP then ran HSE06 on six of the defect's structures and on the perfect cell, with the atoms held. Those are the states that were stable in r²SCAN or might become so, and the hybrid hasn't tested any other charge. The valence-band top is the perfect cell's highest level, moved by r²SCAN's step from its k-point to the true top, and the gap of 3.5 eV is HSE06's by our DFT code.", "No charge more positive than +4 was calculated, though it may reach one, so a level may be missing. An electron that might trap itself beside it wasn't sought. Only the nearest neighbours are listed, so longer bonds may be left out.", "The remaining notes are on the crystal's structure and ground state.", "The gap in r²SCAN is typically 20 to 30% too narrow, by our tests."], "caution": "Some of these results are doubtful; see the notes after them.", "structure": {"cell": {"a": 5.723}, "sites": [["Zr", "4a", 0.3213, 0.3213, 0.3213], ["O", "4a", 0.905, 0.905, 0.905], ["S", "4a", 0.5821, 0.5821, 0.5821]], "relaxed_in": "r²SCAN", "starting_structure": "a measured one from the Crystallography Open Database"}, "values": {"host_band_gap_eV": 3.54, "stable_charges": [4, 2, 0], "further_charges_may_be_stable": true, "transition_levels": [{"charges": "+4/+2", "above_valence_band_eV": 0.48, "below_conduction_band_eV": 3.06}, {"charges": "+2/0", "above_valence_band_eV": 0.86, "below_conduction_band_eV": 2.68}]}, "ground_state": {"method": "r²SCAN", "program": "our DFT code", "energy_above_hull_meV_per_atom": 0, "magnetic_order": "none"}, "notes_on_the_results": {"notes": ["Charges from +4 to −2 were calculated, in a supercell of 48 atoms whose images lie 9.9 Å apart. There, at one mean-value k-point, away from Γ, VASP relaxed 22 defect structures with PBEsol, and then, with r²SCAN, the best at each charge that the defect held. A relaxation stops, often at its first step in the second functional, once it is predicted to gain under 4 meV more in the first or 8 meV in the second, and that gain is counted. One that runs out of steps may have up to 50 meV left. The size correction (after Kumagai and Oba) uses a static permittivity of 16.9.", "A carrier is widely spread in the hybrid. In so small a cell its exchange with itself and the size correction then make its level too deep, so that isn't settled.", "A charge of −1 isn't counted, since its last carriers are probably the band's own, which only so small a cell holds near the defect.", "As the Fermi level rises through the gap, the defect's charge seems to go from +4 to +2, then 0, then −1. (+4/+2) lies 0.48 eV above the valence-band top and 3.06 eV below the conduction-band bottom. It takes more than one electron at once (negative U), and there the charge +3 lies 0.73 eV higher. (+2/0) lies 0.86 eV above the valence-band top and 2.68 eV below the conduction-band bottom. It takes more than one electron at once, but there the charge +1 lies 0.09 eV higher, so near that a negative U isn't shown. (0/−1) isn't settled, and came out 3.47 eV above the valence-band top and 0.07 eV below the conduction-band bottom.", "Counting from the valence-band top, the study from r²SCAN's energies, in the same gap, has (+4/+2) at 0.44 eV; (+2/+1) at 0.79 eV; (+1/0) at 0.85 eV.", "At a charge of 0, it has 3 Zr at 2.39 Å, where O had 3 Zr at 2.09 Å. At a charge of −1, with one unpaired electron and 39% of the atoms' spin on four Zr, it has 3 Zr at 2.39 Å, where O had 3 Zr at 2.09 Å. At a charge of +2, it has 1 S at 2.09 Å and 2 Zr at 2.47 to 2.51 Å, where O had 3 Zr at 2.09 Å (of which 1 Zr is now 2.64 Å away), and lies 0.7 Å off the site. At a charge of +4, it has 2 S at 2.05 to 2.08 Å, where O had 3 Zr at 2.09 Å (of which 3 Zr are now 2.61 to 3.57 Å away), and lies 1.4 Å off the site, and one Zr atom has moved 1.2 Å away from the defect's site.", "At a charge of −1 a carrier has a wide orbital, which in so small a cell gains up to 0.17 eV too much by exchange with itself, so it may be bound that much less.", "HSE06 often makes so wide a gap too narrow, by a few tenths of an eV or, in the widest, by over 2 eV, so levels may lie further from one edge or both than is given, and one just inside the true gap may be missed.", "The remaining notes are on the crystal's structure and ground state.", "An estimate puts this formula's other structure higher. It rests on a stored DFT result in our DFT code's r²SCAN+rVV10, shifted by a fit to the scale of our DFT code's r²SCAN. Only the shift depends on a structure that a learned potential relaxed."]}, "run_times": {"this_property": ["Our DFT code, r²SCAN single point (12 atoms, 54 k-points): 7 s on 4 vCPUs (AMD EPYC).", "Our DFT code, HSE06 single point with band energies (12 atoms, 54 k-points, bands at 3 k-points): 35 s on 16 vCPUs (AMD EPYC).", "Our DFT code, r²SCAN single point with band energies (12 atoms, 5×5×5 k-mesh, bands at 4 k-points): 8 s on 4 vCPUs (AMD EPYC).", "Our DFT code, r²SCAN DFPT Γ-point phonons, permittivity and Born charges with their ground state (12 atoms, 54 k-points, further k-points of its own for the field's response): 15 s on 16 vCPUs (AMD EPYC).", "pydefect, finite-size charge corrections, 32 runs: 2 s each on 4 vCPUs, summing to 64 s.", "Its runs, timed or not, include those on the perfect crystal, and the semilocal search for the defect's structures."]}}